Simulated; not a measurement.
{"formula": "SrPt2SnSb", "space_group": "P4/nmm", "property": "Bader charges", "method": {"name": "r²SCAN, with Bader's analysis of the density", "program": "our DFT code", "known_error": "In our tests on over 100 crystals, our DFT code's and VASP's mean charges of an element differed by 0.01 e in the median, and by about 0.3 e at most, in perchlorates, where our DFT code's match a calculation with all the electrons."}, "notes": ["Sites are numbered by element in the order of the structure's list, and are given only where an element's atoms differ by 0.05 e or more.", "A Bader charge is not an oxidation state: in a salt it's usually smaller, and in an alloy it also counts how the atoms share the space.", "Our own script averages the atoms' charges, and gives any maximum of the density on a bond between two like atoms of a non-metal or metalloid to those atoms.", "Electrons between the atoms, as in an electride, count as an atom's unless the density has a maximum there.", "The values leave out spin–orbit coupling."], "structure": {"origin_choice": 2, "cell": {"a": 4.637, "c": 10.741}, "sites": [["Sr", "2c", 0.25, 0.25, 0.2427], ["Pt", "2a", 0.75, 0.25, 0], ["Pt", "2c", 0.25, 0.25, 0.6279], ["Sn", "2b", 0.75, 0.25, 0.5], ["Sb", "2c", 0.25, 0.25, 0.8731]], "relaxed_in": "r²SCAN", "starting_structure": "a calculated one from the Open Quantum Materials Database"}, "values": {"mean_charges_e": {"Sr": 1.44, "Pt": -1.16, "Sn": 0.53, "Sb": 0.34}, "charges_of_unlike_sites_e": {"Pt1": -0.9, "Pt2": -1.41}, "mean_basin_volumes_Å3": {"Sr": 19.0, "Pt": 26.2, "Sn": 21.3, "Sb": 22.8}}, "ground_state": {"method": "r²SCAN", "program": "our DFT code", "energy_above_hull_meV_per_atom": 27, "magnetic_order": "none"}, "run_times": {"this_property": ["Our DFT code, r²SCAN single point with Bader charges (10 atoms, 384 k-points): 41 s on 4 vCPUs (Intel Xeon)."]}}